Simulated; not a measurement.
{"formula": "Ag2ZnSnTe4", "space_group": "I-4", "property": "point defect", "of": {"defect": "N on Te's site"}, "method": {"name": "r²SCAN+rVV10 supercell at one k-point, searched from several starting structures in PBEsol, corrected for its size, and set against HSE06's band edges", "program": "VASP 6.6.1, with our DFT code for the band edges and the permittivity, and pydefect 0.10.1 for the correction", "known_error": "Twenty-four acceptors' levels were 0.26 eV from measured ones on average, and mostly too deep; formation energies were 0.5 eV off for Schottky and Frenkel pairs, nearly all in halides, and a like calculation of neutral oxygen vacancies was 0.8 eV off."}, "notes": ["Charges from +1 to −1 were calculated, in a supercell of 48 atoms whose images lie 11.8 Å apart. There, at one mean-value k-point, away from Γ, VASP relaxed eleven defect structures with PBEsol, and then, with r²SCAN+rVV10, the best at each charge that the defect held. A relaxation stops, often at its first step in the second functional, once it is predicted to gain under 4 meV more in the first or 8 meV in the second, and that gain is counted. One that runs out of steps may have up to 50 meV left. The size correction (after Kumagai and Oba) uses a static permittivity of 11.2 to 11.9 by axis, from our DFT code's perturbation theory with r²SCAN. That functional gives this crystal a direct gap of only 0.45 eV, so the permittivity is a rough one, from a coarse k-mesh that avoids the points of high symmetry.", "N₂ is taken as no richer than at 1000 K and 1 bar, and all else is at 0 K.", "Only the nearest neighbours are listed, so longer bonds may be left out.", "The remaining notes are on the crystal's structure and ground state.", "The ground state's two gaps alone don't show whether spin–orbit coupling has inverted the bands.", "r²SCAN+rVV10 puts Cu's and Ag's filled d levels too high, so such a compound's gap is typically 0.6 to 1.1 eV too narrow, and can close.", "With spin–orbit coupling a gap in r²SCAN+rVV10 is usually too narrow, unless the bands are inverted, so it needn't be nearer the real one than the gap without."], "caution": "Some of these results are doubtful; see the notes after them.", "structure": {"cell": {"a": 6.388, "c": 12.38}, "sites": [["Ag", "2a", 0, 0, 0], ["Ag", "2c", 0, 0.5, 0.25], ["Zn", "2b", 0, 0, 0.5], ["Sn", "2d", 0, 0.5, 0.75], ["Te", "8g", 0.241, 0.2419, 0.3806]], "relaxed_in": "r²SCAN+rVV10", "starting_structure": "a calculated one, made by putting other elements into a structure from the Materials Project or the Crystallography Open Database and relaxing it with the learned potential PET-OMat"}, "values": {"host_band_gap_eV": 0.88, "stable_charges": [0, -1], "transition_levels": [{"charges": "0/-1", "above_valence_band_eV": 0.04, "below_conduction_band_eV": 0.84, "kind": "shallow acceptor"}], "formation_energy_with_fermi_level_at_valence_band_top_eV": {"0": 3.66, "-1": 3.7}, "formation_energy_with_fermi_level_in_mid_gap_eV": 3.26, "growth_for_these_energies": {"favours_the_defect": "most", "chemical_potentials_from_elements_at_0_K_eV": {"N": -1.03, "Te": 0.0}, "in_equilibrium_with": ["the phases into which the crystal would decompose, in its place", "N₂ gas at 1000 K and 1 bar", "elemental Te"]}}, "ground_state": {"method": "r²SCAN+rVV10", "program": "our DFT code", "energy_above_hull_meV_per_atom": 18, "magnetic_order": "none"}, "notes_on_the_results": {"notes": ["Aligned by the mean electrostatic potential, HSE06's valence-band top lies 0.27 eV below r²SCAN+rVV10's, and its conduction-band bottom 0.19 eV above r²SCAN+rVV10's, whose gap is 0.42 eV with the supercell's settings. These values leave out spin–orbit coupling, which narrows the ground state's gap by 0.18 eV. Unless it is said below, a deep level stays put while those edges move, so its depth changes by that edge's shift.", "The level (0/−1) is shallow: no deeper state of its hole was found by a search that began in PBEsol, and a hydrogen-like model with a calculated band mass of 0.41 free-electron masses binds it by roughly 0.043 eV.", "At a charge of −1, it has 1 Zn at 1.93 Å, 1 Sn at 2.04 Å and 2 Ag at 2.23 to 2.26 Å, where Te had 1 Zn at 2.63 Å, 2 Ag at 2.77 Å and 1 Sn at 2.78 Å, and lies 0.3 Å off the site, and 2 Ag atoms have moved 0.7 Å towards the defect's site.", "These energies put the crystal 18 meV per atom above its competing phases of other formulas, which is within the functional's error, so it is taken as level with them, which narrows the chemical potentials' range or fixes them.", "With the Fermi level at the valence-band top, the formation energy is 5.62 eV at a charge of +1. By these runs that charge is never stable, and in a larger cell the defect may not keep it."]}, "run_times": {"this_property": ["Our DFT code, r²SCAN single point, 2 runs (8 atoms): 10 s (36 k-points) and 22 s (144 k-points) on 4 vCPUs.", "Our DFT code, r²SCAN single point with band energies, 2 runs (8 atoms, 5×5×5 k-mesh): 15 s (bands at 3 k-points) and 41 s (bands at 80 k-points) on 4 vCPUs.", "Our DFT code, HSE06 single point with band energies (8 atoms, 75 k-points, bands at 1 k-point): 80 s on 16 vCPUs (AMD EPYC).", "Our DFT code, HSE06 single point (8 atoms, 75 k-points): 65 s on 16 vCPUs (AMD EPYC).", "Our DFT code, r²SCAN single point with band energies (8 atoms, 75 k-points, bands at 4 k-points): 7 s on 4 vCPUs (Intel Xeon 6975P-C).", "Our DFT code, r²SCAN DFPT permittivity and Born charges with their ground state (8 atoms, 32 k-points): 1.8 min on 16 vCPUs (AMD EPYC).", "Our DFT code, r²SCAN DFPT Γ-point phonons with their ground state (8 atoms, 32 k-points): 62 min on 4 vCPUs (Intel Xeon Platinum 8488C).", "pydefect, finite-size charge corrections, 11 runs: 2 to 3 s each on 4 vCPUs (AMD EPYC), summing to 32 s.", "Its runs, timed or not, include those on the perfect crystal, and any on an element, but not those behind its hull of competing phases."]}}